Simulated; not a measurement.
{"formula": "BaZnF6", "space_group": "R-3m", "property": "relaxed structure and formation energy", "method": {"name": "r²SCAN", "program": "dft", "known_error": "On oxides and halides in our tests, it missed measured formation enthalpies by 0.07 eV per atom and volumes by 1% on average. Its competing phases and elements may have used any of our builds. Put on one zero, their energies agreed within 0.13 meV per atom in nine of ten, but about one magnetic run in fifty ended in another state."}, "notes": ["The hull is built from a list of measured and predicted phases of these elements, in the same method. Most of those were relaxed by a learned potential and then loosely by DFT, which in a few left the potential's cell as it was.", "The formation energy is relative to bcc Ba, hcp Zn and F₂ molecules.", "Our list of phases has no other structure of this formula, so none was compared.", "Its gap is called direct or indirect in the zone of the magnetic cell, which is 4 times as large as the crystal's primitive cell and folds its bands.", "r²SCAN can choose the wrong magnetic order, or give one to a crystal that really has none."], "caution": "Some of these results are doubtful; see the notes after them.", "structure": {"cell": {"a": 7.424, "c": 7.057}, "sites": [["Ba", "3a", 0, 0, 0], ["Zn", "3b", 0, 0, 0.5], ["F", "18h", 0.1156, 0.8844, 0.6612]], "relaxed_in": "r²SCAN", "before_relaxation": {"source": "a calculated one from the Alexandria database", "space_group": "C2/m", "cell": {"a": 6.585, "b": 6.971, "c": 5.457, "beta": 101.69}, "sites": [["Ba", "2a", 0, 0, 0], ["Zn", "2d", 0, 0.5, 0.5], ["F", "4i", 0.2414, 0, 0.6562], ["F", "8j", 0.1402, 0.3118, 0.7493]]}}, "values": {"formation_energy_eV_per_atom": -2.514, "energy_above_hull_meV_per_atom": 75, "cohesive_energy_eV_per_atom": 3.61, "band_gap_eV": 0.44, "gap_is_direct": false, "least_direct_gap_eV": 0.54, "density_g_per_cm3": 4.68, "volume_Å3_per_atom": 14.04, "magnetic_order": "antiferromagnetic", "kind_of_order_is_decided_in_this_method": true, "net_moment_μB_per_formula_unit": 0.0, "dimensions_of_bonding": 3, "is_polar": false, "nearest_neighbours_Å": {"Zn–F": 1.87, "Ba–F": 2.8}, "neighbours": {"Ba": "12 F (6 at 2.80 and 6 at 2.82 Å)", "Zn": "6 F at 1.87 Å [ZnF₆ octahedron, angles 87 to 93°]", "F": "1 Zn at 1.87 Å and 2 Ba at 2.80 and 2.82 Å"}, "shortest_distances_of_other_pairs_Å": {"Ba–Zn": 3.53}, "lowest_mixture_of_other_formulas": [{"formula": "Ba2Zn2F9", "space_group": "Pnma", "share_of_atoms": 0.812, "formation_energy_eV_per_atom": -3.174, "structure_is_by_analogy": true}, {"formula": "F2", "space_group": "C2/c", "share_of_atoms": 0.188, "formation_energy_eV_per_atom": -0.048, "structure_is_from": "the Materials Project"}], "energy_above_that_mixture_meV_per_atom": 75}, "notes_on_the_results": {"notes": ["DFT reaches this structure both by itself and after a learned potential has taken the relaxation's first steps. No distortion of lower symmetry was looked for, except any that an order of spins or orbitals brings, so the crystal may be unstable against one.", "The crystal's relaxation began in space group C2/m with 8 atoms in the primitive cell, and ended within 0.03 Å of the higher symmetry of space group R-3m.", "Through its 12 F, Ba shares faces with 2 Zn, edges with 6 Ba, and corners with 6 Zn. Through its 6 F, Zn shares faces with 2 Ba, and corners with 6 Ba.", "In r²SCAN, a gap as narrow as this crystal's is often half the real one, or less."]}, "run_times": {"relaxation_and_ground_state": ["The learned potential PET-MAD, first guess at the structure, which DFT may not use (8 atoms): 12 s on 4 vCPUs (AMD EPYC).", "r²SCAN single point, 11 runs: from 10 s (8 atoms, 96 k-points, light settings) to 18 s (16 atoms, 48 k-points, spin-polarised, light settings) on 4 vCPUs (AMD EPYC), summing to 2.5 min.", "r²SCAN single point, 9 runs (spin-polarised): from 8 s (16 atoms, 64 k-points, light settings) to 23 s (32 atoms, 96 k-points) on 16 vCPUs (AMD EPYC), summing to 1.7 min.", "r²SCAN relaxation, 8 runs (spin-polarised): from 6 s (8 atoms, 80 k-points, 2 steps) to 32 s (32 atoms, 48 k-points, 5 steps) on 16 vCPUs (AMD EPYC), summing to 2.3 min.", "r²SCAN single point with band energies, 2 runs (32 atoms, 96 k-points, spin-polarised): 39 s (bands at 18 k-points) and 46 s (bands at 50 k-points) on 16 vCPUs (AMD EPYC).", "Together these used 97 vCPU-minutes."]}}